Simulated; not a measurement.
{"formula": "Rb2Cd(SeO3)2", "space_group": "R-3m", "property": "relaxed structure and formation energy", "method": {"name": "r²SCAN", "program": "dft", "known_error": "On oxides and halides in our tests, it missed measured formation enthalpies by 0.07 eV per atom and volumes by 1% on average. Its competing phases and elements may have used any of our builds. Put on one zero, their energies agreed within 0.13 meV per atom in nine of ten, but about one magnetic run in fifty ended in another state."}, "notes": ["A learned potential took the relaxation's first steps, and DFT finished it. No distortion of lower symmetry was looked for, except any that an order of spins or orbitals brings, so the crystal may be unstable against one.", "The hull is built from a list of measured and predicted phases of these elements, in the same method. Most of those were relaxed by a learned potential and then loosely by DFT, which in a few left the potential's cell as it was.", "The formation energy is relative to bcc Rb, hcp Cd, trigonal Se and O₂ molecules.", "Our list of phases has no other structure of this formula, so none was compared.", "The gap in r²SCAN is typically 20 to 30% too narrow, by our tests."], "values": {"formation_energy_eV_per_atom": -1.411, "energy_above_hull_meV_per_atom": 0, "cohesive_energy_eV_per_atom": 3.65, "band_gap_eV": 4.46, "gap_is_direct": false, "least_direct_gap_eV": 4.77, "density_g_per_cm3": 4.73, "volume_Å3_per_atom": 17.14, "magnetic_order": "none", "dimensions_of_bonding": 3, "is_polar": false, "nearest_neighbours_Å": {"Se–O": 1.7, "Cd–O": 2.33, "Rb–O": 2.97}, "neighbours": {"Rb": "9 O (3 at 2.97 and 6 at 3.12 Å) and 1 Se at 3.48 Å [3 more Se at 3.83 Å]", "Cd": "6 O at 2.33 Å [CdO₆ octahedron, angles 83 to 97°]", "Se": "3 O at 1.70 Å and 1 Rb at 3.48 Å", "O": "1 Se at 1.70 Å, 1 Cd at 2.33 Å (Se–O–Cd 115°) and 3 Rb (1 at 2.97 and 2 at 3.12 Å)"}, "shortest_distances_of_other_pairs_Å": {"Rb–Rb": 3.53, "Rb–Cd": 3.88}, "lowest_mixture_of_other_formulas": [{"formula": "Rb2SeO3", "space_group": "C2/m", "share_of_atoms": 0.545, "formation_energy_eV_per_atom": -1.58, "structure_is_by_analogy": true}, {"formula": "CdSeO3", "space_group": "Pnma", "share_of_atoms": 0.455, "formation_energy_eV_per_atom": -1.119, "structure_is_from": "the Materials Project"}], "energy_above_that_mixture_meV_per_atom": -40}, "measured": ["Measured at 298 K: a = 5.750 Å and c = 19.669 Å (Lü et al., Journal of Solid State Chemistry, 2017; COD 1560328). The relaxed volume is 0.5% larger. In the measured cell, the relaxed fractional coordinates put every atom within 0.02 Å of its measured place.", "Measured: band gap 4.75 eV (powder, UV-vis diffuse reflectance).", "Measured: volume 17.07 Å³/atom (298 K, diffraction)."], "structure": {"cell": {"a": 5.756, "c": 19.718}, "sites": [["Rb", "6c", 0, 0, 0.1968], ["Cd", "3a", 0, 0, 0], ["Se", "6c", 0, 0, 0.3732], ["O", "18h", 0.1546, 0.8454, 0.5903]], "relaxed_in": "r²SCAN", "before_relaxation": {"source": "a measured one from the Crystallography Open Database", "space_group": "R-3m", "cell": {"a": 5.75, "c": 19.669}, "sites": [["Rb", "6c", 0, 0, 0.1962], ["Cd", "3a", 0, 0, 0], ["Se", "6c", 0, 0, 0.3731], ["O", "18h", 0.1537, 0.8463, 0.5907]]}}, "notes_on_the_results": {"notes": ["Through its 6 O, Cd shares corners with 6 Se. Through its 3 O, Se shares corners with 3 Cd. That count leaves out Rb.", "The relaxed crystal is itself among the listed phases, and the Materials Project or the COD lists a sample in its space group.", "No moments survive from a start with parallel spins.", "The band gap is indirect, from a point near k = (0.33, 0.35, 0.26) to Γ. The least direct gap lies at Γ. Here k is in the reciprocal axes of the conventional cell."]}, "run_times": {"relaxation_and_ground_state": ["r²SCAN single point, 2 runs (11 atoms): 11 s (4×4×4 k-mesh, spin-polarised) and 12 s (245 k-points) on 4 vCPUs (AMD EPYC).", "r²SCAN relaxation (11 atoms, 4×4×4 k-mesh, 6 steps): 12 s on 4 vCPUs (AMD EPYC).", "r²SCAN single point with band energies, 2 runs (11 atoms, 4×4×4 k-mesh): 8 s (bands at 18 k-points) and 13 s (bands at 49 k-points) on 4 vCPUs (AMD EPYC).", "Together these used 3.7 vCPU-minutes."]}}